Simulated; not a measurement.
{"formula": "MgSn2O5", "space_group": "Cmcm", "property": "effective masses", "method": {"name": "r²SCAN without spin–orbit coupling or phonons, as the bare bands' conductivity masses, averaged over each edge's carriers at 300 K", "program": "The DFT code and BoltzTraP2 26.3.1", "known_error": "In our tests against HSE06 with spin–orbit coupling, r²SCAN's mean masses were 8% off for the electrons of 12 semiconductors and 13% off for the holes of nine, which were mostly too light."}, "notes": ["A carrier's mass is the harmonic mean over directions.", "The distance to the next band is the least at one k-point, among the states within 0.1 eV of the edge.", "Coordinates of k are in the reciprocal axes of the conventional cell.", "The remaining notes are on the crystal's structure and ground state.", "The gap in r²SCAN is typically 20 to 30% too narrow, by our tests."], "values": {"electron_mass_mₑ": 0.3, "electron_masses_by_direction_mₑ": {"along c": 0.3, "along a": 0.3, "along b": 0.32}, "electron_density_of_states_mass_mₑ": 0.3, "effective_density_of_conduction_states_at_300_K_per_cm3": 4.1e+18, "conduction_bottom_at": "Γ", "distance_to_the_next_conduction_band_eV": 1.95, "hole_mass_mₑ": 1.9, "hole_masses_by_direction_mₑ": {"along c": 0.72, "along a": 9.6, "along b": 16}, "hole_density_of_states_mass_mₑ": 5.6, "effective_density_of_valence_states_at_300_K_per_cm3": 3.3e+20, "valence_top_at": "near k = (0.4, 1, 0)", "distance_to_the_next_valence_band_eV": 0.14}, "structure": {"cell": {"a": 3.941, "b": 10.319, "c": 10.214}, "sites": [["Mg", "4c", 0, 0.1877, 0.25], ["Sn", "8f", 0, 0.1356, 0.5666], ["O", "4c", 0, 0.7745, 0.25], ["O", "8f", 0, 0.0516, 0.1151], ["O", "8f", 0, 0.3059, 0.0642]], "relaxed_in": "r²SCAN", "starting_structure": "a calculated one from the Materials Project"}, "ground_state": {"method": "r²SCAN", "program": "dft", "energy_above_hull_meV_per_atom": 57, "magnetic_order": "none"}, "run_times": {"this_property": ["r²SCAN single point with band energies, 5 runs (16 atoms, 48 k-points): from 6 s (bands at 66 k-points) to 15 s (bands at 320 k-points) on 16 vCPUs, summing to 54 s.", "r²SCAN single point with band energies, 2 runs (16 atoms, 48 k-points): 6 s (bands at 49 k-points) and 7 s (bands at 1 k-point) on 4 vCPUs (AMD EPYC).", "BoltzTraP2, band interpolation and Boltzmann transport (16 atoms, 6 bands, 613 irreducible k-points): 24 s on 4 vCPUs (Intel Xeon).", "Together these used 17 vCPU-minutes."]}}